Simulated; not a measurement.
{"formula": "MgIn6Sn2", "space_group": "P-3m1", "property": "optical response and colour of a metal", "method": {"name": "r²SCAN", "program": "dft", "known_error": "In our tests on 21 metals, its reflectance near 633 nm missed the measured one by 4 percentage points in the median, but by 19 to 28 in copper, TiN and AuAl₂, and in an earlier test by 38 in VN."}, "notes": ["The spectrum is that of independent particles, without local fields or spin–orbit coupling. The free electrons' damping isn't calculated, but taken as 0.1 eV. The transitions between bands are smeared by 0.1 eV, and their lifetimes, which would smooth peaks and dips, are left out.", "A reflectance is a flat surface's at normal incidence, and the colour is that of its mirror reflection in daylight. They and ε are means over polarisations. The film is free-standing and has that mean ε, and the sunlight is AM1.5G. The sphere is far smaller than the wavelength, and a value for a range is a mean over photon energy.", "The lowest plasmon is taken as the first energy at which ε₁ rises through zero with an ε₂ under 2, or under 5 if that zero is sharp. The strongest peak of energy loss can lie far higher. Over 8 eV ε₁ often grazes zero, so the plasmon can be many eV wide, and another zero could have counted. Its energy hasn't been tested against measurement.", "The remaining notes are on the crystal's structure and ground state.", "r²SCAN puts grey tin, the reference for Sn, about 0.1 eV per atom too far below white tin, the metal (against the real difference in Mehl et al., arXiv:2010.07168). So a metal's formation energy can be about 0.1 eV too high for each Sn atom, as our fit to measured intermetallics also finds, with a wide scatter. That changes its energy above the hull only where elemental Sn is a competing phase."], "values": {"unscreened_plasma_energy_of_free_electrons_eV": 5.8, "least_unscreened_plasma_energy_over_polarisations_eV": 3.79, "polarisation_of_plasmon_and_onset": "across c", "lowest_plasmon_eV": 11.6, "interband_onset_eV": null, "reflectance_percent": {"450 nm": 88, "550 nm": 87, "633 nm": 87, "650 nm": 87}, "permittivity_at_633_nm": {"ε1": -42, "ε2": 23}, "interband_ε2": {"0.5 eV": 205, "0.75 eV": 142, "1 eV": 116, "1.25 eV": 85, "1.5 eV": 52, "2 eV": 21, "3 eV": 5.9, "5 eV": 1.2}, "plasmonic_quality_−ε1/ε2_at_633_nm": 1.9, "colour_CIELAB": {"L*": 95, "a*": 0, "b*": 0, "C*": 0}, "sunlight_absorbed_by_an_opaque_piece_percent": 13, "daylight_through_a_10_nm_film_percent": 12, "width_of_hyperbolic_range_eV": 0.0, "absorption_of_a_small_sphere_in_water_um2_per_um3": {"400 to 700 nm": 4.2, "700 to 1350 nm": 1.1}, "mean_interband_ε2_from_800_to_2500_nm": 114}, "structure": {"cell": {"a": 5.309, "c": 9.747}, "sites": [["Mg", "1a", 0, 0, 0], ["In", "2c", 0, 0, 0.3312], ["In", "2d", "1/3", "2/3", 0.1409], ["In", "2d", "1/3", "2/3", 0.5144], ["Sn", "2d", "1/3", "2/3", 0.8261]], "relaxed_in": "r²SCAN", "starting_structure": "a calculated one from the Alexandria database"}, "ground_state": {"method": "r²SCAN", "program": "dft", "energy_above_hull_meV_per_atom": 92, "magnetic_order": "none"}, "notes_on_the_results": {"notes": ["The free electrons' plasma energy is 5.80 eV (6.6 across c and 3.8 along c). The plasmon is given for light polarised across c, where the crystal conducts best. With the transitions between bands, the lowest plasmon lies at 11.60 eV, where that polarisation's ε₁ rises through zero and ε₂, with the free electrons' part, is 0.11.", "For light polarised across c, the ε₂ of the transitions between bands is already over 1 at 0.3 eV, the lowest energy that is looked at, so no onset is given. A clear window, in which it stays under 1 just above the plasmon, is looked for only where the plasmon lies under 5 eV.", "At 633 nm, depending on the polarisation, it reflects 88% across c and 85% along c, a contrast of 3 points.", "The absorption of a small sphere of it in water has no strong, clear peak between 0.5 and 5 eV, but rises to 91 μm² per μm³ by 5 eV. The sphere's plasmon needs ε₁ near −3.5 and a small ε₂.", "From 0.31 eV to 0.97 eV, ε₁ is negative for one polarisation and positive for another. But to count as hyperbolic it has to be larger in size than ε₂ in both, and no such range is 0.05 eV wide. Within that stretch it comes nearest at 0.49 eV, where ε is −177 + 282i across c and 63 + 144i along c."]}, "run_times": {"this_property": ["r²SCAN single point with independent-particle optics (9 atoms, 320 k-points, 127 bands, k·p interpolation between the k-points): 89 s on 4 vCPUs (AMD EPYC)."]}}